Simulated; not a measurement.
{"formula": "Bi2Te2S", "space_group": "R-3m", "property": "vacancy", "of": {"defect": "S vacancy", "charge": 0}, "method": {"name": "r²SCAN+rVV10 supercell, relaxed in a fixed cell", "program": "dft", "known_error": "In 25 pure metals the vacancy's energy was 0.3 eV from the measured one on average and up to 1.1 eV off, and five vacancies other than O's in compounds with a gap were 0.2 to 1.1 eV too low; no alloy or metallic compound was checked, and of magnetic compounds only two oxides, whose O vacancies were 0.3 and 0.9 eV too high."}, "notes": ["It is in a supercell of 60 atoms that repeats every 12.8 Å.", "In the compound the chemical potential of S is at most its element's, and wherever it is lower, the vacancy costs less by as much.", "Only the neutral defect was calculated, though in a crystal with a gap a charged one may cost less.", "The values leave out spin–orbit coupling.", "The remaining notes are on the crystal's structure and ground state.", "The ground state's two gaps alone don't show whether spin–orbit coupling has inverted the bands.", "Without spin–orbit coupling, the gap in r²SCAN+rVV10 of a compound of Pb, Bi or Po can be far wider than the real one, as it is in PbTe and Bi₂Te₃.", "With spin–orbit coupling a gap in r²SCAN+rVV10 is usually too narrow, unless the bands are inverted, so it needn't be nearer the real one than the gap without."], "caution": "The crystal's structure or ground state is in some doubt; see the notes after the results.", "values": {"formation_energy_with_its_atom_put_in_its_element_eV": 2.22, "the_same_with_no_atom_moved_eV": 2.27, "element_as": "orthorhombic S₈ (space group Fddd)", "change_of_net_moment_muB": 0.0}, "structure": {"cell": {"a": 4.256, "c": 30.54}, "sites": [["Bi", "6c", 0, 0, 0.3901], ["Te", "6c", 0, 0, 0.2185], ["S", "3a", 0, 0, 0]], "relaxed_in": "r²SCAN+rVV10", "starting_structure": "a measured one from the Crystallography Open Database"}, "ground_state": {"method": "r²SCAN+rVV10", "program": "dft", "energy_above_hull_meV_per_atom": 0, "magnetic_order": "none"}, "notes_on_the_results": {"notes": ["Relaxing moves the nearest atoms: 6 Bi by 0.07 Å inwards on average.", "The crystal's gap in r²SCAN+rVV10 is 0.60 eV, and the vacancy leaves 2.0 electrons in it, about 0.4 eV above the valence band. In so small a cell, the vacancy's energy can lie 0.5 eV from a lone one's.", "A learned potential (PET-OMat) gave DFT its first guess, and found no other low minimum by pushing the atoms around this vacancy.", "The remaining notes are on the crystal's structure and ground state.", "Learned potentials relaxed some other structures of this formula and put them higher, and DFT didn't calculate them, so one may still be lower."]}, "run_times": {"this_property": ["The learned potential PET-OMat, relaxations of a supercell with a vacancy (59 atoms, 1 defect position): 29 s on 16 vCPUs (Intel Xeon).", "r²SCAN+rVV10 relaxation in a fixed cell, 2 runs (8 k-points): 7.0 min (60 atoms, 3 steps) and 8.3 min (59 atoms, 5 steps) on 16 vCPUs (AMD EPYC).", "r²SCAN+rVV10 single point, 4 runs (59 atoms): from 96 s (3×3×3 k-mesh) to 6.3 min (8 k-points, spin-polarised) on 16 vCPUs (AMD EPYC), summing to 15 min.", "r²SCAN+rVV10 single point, 2 runs (5 atoms): 11 s (96 k-points) and 19 s (324 k-points) on 4 vCPUs (AMD EPYC).", "Together these used 8.2 vCPU-hours.", "Its runs, timed or not, include those on the perfect crystal, but not any shared ones behind its element's energy."]}}